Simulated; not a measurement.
{"formula": "Ba3Zn4Ga4", "space_group": "Immm", "property": "optical response and colour of a metal", "method": {"name": "r²SCAN", "program": "dft", "known_error": "In our tests on 21 metals, its reflectance near 633 nm missed the measured one by 4 percentage points in the median, but by 19 to 28 in copper, TiN and AuAl₂, and in an earlier test by 38 in VN."}, "notes": ["The spectrum is that of independent particles, without local fields or spin–orbit coupling. The free electrons' damping isn't calculated, but taken as 0.1 eV. The transitions between bands are smeared by 0.1 eV, and their lifetimes, which would smooth peaks and dips, are left out.", "A reflectance is a flat surface's at normal incidence, and the colour is that of its mirror reflection in daylight. They and ε are means over polarisations. The film is free-standing and has that mean ε, and the sunlight is AM1.5G. The sphere is far smaller than the wavelength, and a value for a range is a mean over photon energy. The dip is the lowest clear local minimum from 390 to 750 nm, and its place is only rough.", "The lowest plasmon is taken as the first energy at which ε₁ rises through zero with an ε₂ under 2, or under 5 if that zero is sharp. The strongest peak of energy loss can lie far higher. Over 8 eV ε₁ often grazes zero, so the plasmon can be many eV wide, and another zero could have counted. Its energy hasn't been tested against measurement."], "values": {"unscreened_plasma_energy_of_free_electrons_eV": 3.52, "least_unscreened_plasma_energy_over_polarisations_eV": 3.11, "polarisation_of_plasmon_and_onset": "along a", "lowest_plasmon_eV": 10.61, "interband_onset_eV": null, "reflectance_percent": {"450 nm": 46, "550 nm": 47, "633 nm": 51, "650 nm": 52}, "permittivity_at_633_nm": {"ε1": -2.6, "ε2": 12}, "dip_in_reflectance": {"wavelength_nm": 480, "reflectance_percent": 45}, "interband_ε2": {"0.5 eV": 59, "0.75 eV": 34, "1 eV": 25, "1.25 eV": 23, "1.5 eV": 22, "2 eV": 12, "3 eV": 11, "5 eV": 5.1}, "plasmonic_quality_−ε1/ε2_at_633_nm": 0.22, "colour_CIELAB": {"L*": 75, "a*": 3, "b*": 2, "C*": 4}, "sunlight_absorbed_by_an_opaque_piece_percent": 43, "daylight_through_a_10_nm_film_percent": 36, "width_of_hyperbolic_range_eV": 0.0, "absorption_of_a_small_sphere_in_water_um2_per_um3": {"400 to 700 nm": 21, "700 to 1350 nm": 6.9}, "mean_interband_ε2_from_800_to_2500_nm": 30}, "structure": {"cell": {"a": 4.546, "b": 4.69, "c": 26.3}, "sites": [["Ba", "2a", 0, 0, 0], ["Ba", "4j", 0.5, 0, 0.1518], ["Zn", "4i", 0, 0, 0.25], ["Zn", "4j", 0.5, 0, 0.4008], ["Ga", "4i", 0, 0, 0.451], ["Ga", "4j", 0.5, 0, 0.3004]], "relaxed_in": "r²SCAN", "starting_structure": "a calculated one from the Alexandria database"}, "ground_state": {"method": "r²SCAN", "program": "dft", "energy_above_hull_meV_per_atom": 62, "magnetic_order": "none"}, "notes_on_the_results": {"notes": ["The free electrons' plasma energy is 3.52 eV (3.9 along a, 3.5 along b and 3.1 along c). The plasmon is given for light polarised along a, where the crystal conducts best. With the transitions between bands, the lowest plasmon lies at 10.61 eV, where that polarisation's ε₁ rises through zero and ε₂, with the free electrons' part, is 0.59.", "For light polarised along a, the ε₂ of the transitions between bands is already over 1 at 0.3 eV, the lowest energy that is looked at, so no onset is given. A clear window, in which it stays under 1 just above the plasmon, is looked for only where the plasmon lies under 5 eV.", "At 633 nm, by axis, ε is −3.5 + 13i along a, 2.9 + 12i along b and −7.1 + 12i along c. Depending on the polarisation, it reflects 53% along a, 41% along b and 60% along c, a contrast of 20 points by the unrounded values.", "The absorption of a small sphere of it in water has no strong, clear peak between 0.5 and 5 eV, but rises to 102 μm² per μm³ by 5 eV. The sphere's plasmon needs ε₁ near −3.5 and a small ε₂.", "From 1.81 eV to 2.70 eV, ε₁ is negative for one polarisation and positive for another, and that is the widest of several such stretches. But to count as hyperbolic it has to be larger in size than ε₂ in both, and no such range is 0.05 eV wide. Within that stretch it comes nearest at 1.96 eV, where ε is −3.5 + 13i along a, 2.9 + 12i along b and −7.0 + 12i along c."]}, "run_times": {"this_property": ["r²SCAN single point with independent-particle optics (11 atoms, 240 k-points, 161 bands, k·p interpolation between the k-points): 2.6 min on 4 vCPUs (AMD EPYC)."]}}